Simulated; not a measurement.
{"series": "SiH3Cl* → SiH2Cl* + H* on IrSi(011)", "what_changes": "the layer that covers the face", "about": "These values are gathered from the members' own records, and the series may have further members that aren't given here. A pair of members is compared in the methods that have both. The methods disagree on it if two put it in opposite orders, each by more than any stated margin, and it's otherwise too close to tell if one is within that margin. Signs are counted likewise. A percentage is null where the mean size is within the margin. Agreement between methods doesn't show that they're right.", "quantities": [{"quantity": "the top above the free molecule, in eV", "methods_and_checks": ["Plane-wave PAW DFT. rev-vdW-DF2 made the structures and vibrations, from starts that learned potentials proposed, and r²SCAN+rVV10, optB88-vdW and RPBE are single points on those structures. optB88-vdW is close kin to rev-vdW-DF2, so their agreement shows little. RPBE has no dispersion, so it binds large fragments too weakly, to the slab and to each other. A star marks what is adsorbed. Energies are electronic, with no zero-point energy unless they say so. PET-MAD ran with D3 dispersion. A covered cell keeps its whole layer, and no barrier to getting through that is counted. Against 15 barriers of small molecules on Ru, Rh, Ir and NiAl, derived from measurements (three are those of functionals that match molecular beams, one of them RPBE), the mean absolute error was 0.41 eV (46% of the mean size) in rev-vdW-DF2, 0.50 (55%) in r²SCAN+rVV10, 0.35 (39%) in optB88-vdW and 0.16 (18%) in RPBE. On average rev-vdW-DF2 put the 7 from the gas 0.56 eV (77%) too low, the 5 splittings on the surface 0.29 eV (31%) too low and the 3 recombinations 0.28 eV (22%) too high. In rev-vdW-DF2, 29 differences between them of over 0.2 eV (0.87 on average) were 58% off, and 86% had the right sign. So rev-vdW-DF2 missed our pass mark (0.2 eV and 25%, with differences under 50% off and 85% right in sign). RPBE met it. Trends between faces are barely tested. No measured case had a halogen, a precursor or a large ligand, or was on Mo or a silicide. That check is of clean faces. Among spectators only two values were checked, water's binding among O on Ru and CO's barrier to burning among O on Rh (with 0.44 of a layer, against the measured 0.5), and the mean absolute error was 0.18 eV (20% of the mean size) in rev-vdW-DF2, 0.33 (37%) in r²SCAN+rVV10, 0.18 (21%) in optB88-vdW and 0.27 (30%) in RPBE. These are too few for a pass."], "members": [{"member": "none", "rev-vdW-DF2": -0.4, "r²SCAN+rVV10": -0.49, "optB88-vdW": -0.38, "RPBE": 0.28}, {"member": "CH2CHCH2*, 4 in the cell, or 2.5 a nm²", "note": "The reactants are still whole on both sides of this saddle, so it only changes how they're bound. Its own record lists doubts. ", "rev-vdW-DF2": 0.04, "r²SCAN+rVV10": -0.06, "optB88-vdW": 0.04, "RPBE": 1.19}, {"member": "PF3*, 7 in the cell, or 4.4 a nm²", "note": "Its own record lists doubts.", "rev-vdW-DF2": -0.09, "r²SCAN+rVV10": -0.27, "optB88-vdW": -0.1, "RPBE": 0.97}, {"member": "F*, 8 in the cell, or 5.1 a nm²", "note": "Its own record lists doubts.", "rev-vdW-DF2": -0.52, "r²SCAN+rVV10": -0.64, "optB88-vdW": -0.55, "RPBE": 0.33}, {"member": "Si*, 12 in the cell, or 7.6 a nm²", "note": "Its own record lists doubts.", "rev-vdW-DF2": -0.18, "r²SCAN+rVV10": -0.2, "optB88-vdW": -0.18, "RPBE": 0.53}, {"member": "Cl*, 14 in the cell, or 8.9 a nm²", "note": "The reactants are still whole on both sides of this saddle, so it only changes how they're bound. Its own record lists doubts.", "rev-vdW-DF2": 0.22, "r²SCAN+rVV10": 0.28, "optB88-vdW": 0.2, "RPBE": 1.77}, {"member": "F*, 16 in the cell, or 10.2 a nm²", "note": "The reactants are still whole on both sides of this saddle, so it only changes how they're bound. Its own record lists doubts. ", "r²SCAN+rVV10": -0.47, "optB88-vdW": -0.16, "RPBE": 0.69}, {"member": "Ir*, 30 in the cell, or 19.1 a nm²", "note": "The saddle's mode hardly changes the reacting Si–H distance, so it's mainly another motion, such as a turn, a slide or an approach to the slab. Its own record lists doubts.", "rev-vdW-DF2": -0.5, "r²SCAN+rVV10": -0.63, "optB88-vdW": -0.52, "RPBE": 0.23}]}]}